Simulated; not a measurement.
{"formula": "NH4Ge3O4(BO4)", "space_group": "P-1", "property": "refractive index and optical absorption", "method": {"name": "r²SCAN by independent particles, moved to HSE06's gap, without excitons, local fields, phonons or spin–orbit coupling", "program": "dft", "known_error": "In our tests on 54 crystals with direct gaps over 1.2 eV, it missed the refractive index measured below the gap by 3% on average, while Abbe numbers were about a quarter too high, and absorption near the edge was often only half the measured."}, "notes": ["The remaining notes are on the crystal's structure and ground state.", "The gap in r²SCAN is typically 20 to 30% too narrow, by our tests."], "structure": {"cell": {"a": 7.08, "b": 7.409, "c": 7.672, "alpha": 101.88, "beta": 103.1, "gamma": 105.56}, "sites": [["N", "2i", 0.1933, 0.3372, 0.3302], ["H", "2i", 0.036, 0.2681, 0.289], ["H", "2i", 0.2482, 0.3138, 0.2174], ["H", "2i", 0.2251, 0.4848, 0.3892], ["H", "2i", 0.2605, 0.2769, 0.4246], ["Ge", "2i", 0.2251, 0.215, 0.8007], ["Ge", "2i", 0.2478, 0.8446, 0.2657], ["Ge", "2i", 0.3415, 0.6668, 0.897], ["B", "2i", 0.3426, 0.8977, 0.6442], ["O", "2i", 0.019, 0.8942, 0.1845], ["O", "2i", 0.2418, 0.4327, 0.7372], ["O", "2i", 0.2476, 0.6503, 0.0874], ["O", "2i", 0.2504, 0.8178, 0.7798], ["O", "2i", 0.2547, 0.7523, 0.458], ["O", "2i", 0.2891, 0.0746, 0.629], ["O", "2i", 0.3897, 0.2765, 0.0294], ["O", "2i", 0.4361, 0.0604, 0.2916]], "relaxed_in": "r²SCAN", "starting_structure": "a measured one from the Crystallography Open Database"}, "values": {"refractive_index_at_long_wavelengths": 1.64, "electronic_permittivity": 2.68, "refractive_index_at_589_nm": 1.65, "refractive_index_at_589_nm_by_polarisation": {"at 42° from a": 1.65, "at 40° from b": 1.65, "at 30° from c": 1.66}, "birefringence_at_long_wavelengths": 0.017, "birefringence_at_589_nm": 0.018, "abbe_number": 58, "onset_of_direct_absorption_at_1_per_μm_eV": 5.95, "onset_above_band_gap_eV": 0.65, "onset_of_direct_absorption_at_10_per_μm_eV": 6.61, "direct_absorption_at_589_nm_per_μm": 0, "efficiency_of_an_ideal_solar_cell_0.5_μm_thick_by_direct_absorption_percent": 0.0}, "ground_state": {"method": "r²SCAN", "program": "dft", "energy_above_hull_meV_per_atom": 7, "magnetic_order": "none"}, "notes_on_the_results": {"notes": ["Every transition is moved up by 1.25 eV, which makes the least direct gap 5.33 eV, as in HSE06. The band gap in HSE06 is 5.30 eV, and without phonons nothing is absorbed between the two.", "The transition across r²SCAN's least direct gap, at Γ, is forbidden or nearly so: its Kane energy 2|p|²/m is under 0.01 eV. The first transition at that point whose mean Kane energy is 1 eV or more lies 0.89 eV higher.", "Direct absorption that is under 1 per μm, but can still matter in a thick piece, begins at the least direct gap of 5.33 eV.", "Some polarisation reaches 1 per μm at 5.80 eV, and at 6.19 eV all of them do, a spread of 0.39 eV. The first polarisation lies at 26° from c and the last nearly perpendicular to the ac plane, 90° apart.", "Up to 12 eV, the mean ε₂, smoothed, has a peak of 1.6 at 8.8 eV.", "The onsets share the error of HSE06's gap. In our tests on crystals other than halides to which it gave 4 to 6 eV, HSE06 missed 14 measured band gaps by 0.4 eV on average, nearly always too narrow, and 28 edges of absorption by as much, either way."]}, "run_times": {"this_property": ["HSE06 single point with band energies (34 atoms, 18 k-points, bands at 6 k-points): 33 s on 16 vCPUs (AMD EPYC).", "r²SCAN single point with independent-particle optics, 2 runs (34 atoms, 48 k-points): 17 s (1 k-point for the optics, 53 empty bands) and 4.5 min (86 empty bands) on 16 vCPUs (AMD EPYC).", "Together these used 86 vCPU-minutes."]}}